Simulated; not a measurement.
{"formula": "Sc2Fe2CP2", "space_group": "C2/m", "property": "Bader charges", "method": {"name": "r²SCAN, with Bader's analysis of the density", "program": "our DFT code", "known_error": "In our tests on over 100 crystals, our DFT code's and VASP's mean charges of an element differed by 0.01 e in the median, and by about 0.3 e at most, in perchlorates, where our DFT code's match a calculation with all the electrons."}, "notes": ["A Bader charge is not an oxidation state: in a salt it's usually smaller, and in an alloy it also counts how the atoms share the space.", "Our own script averages the atoms' charges, and gives any maximum of the density on a bond between two like atoms of a non-metal or metalloid to those atoms.", "Electrons between the atoms, as in an electride, count as an atom's unless the density has a maximum there.", "The remaining notes are on the crystal's structure and ground state.", "r²SCAN puts the magnetic metals Cr, Fe and Co too low in energy beside many of their compounds, so one that has been made can seem unstable, most of all where that element is among its competing phases."], "caution": "The crystal's structure or ground state is in some doubt; see the notes after the results.", "structure": {"cell": {"a": 10.121, "b": 3.657, "c": 6.255, "beta": 127.63}, "sites": [["Sc", "4i", 0.4363, 0, 0.7004], ["Fe", "4i", 0.2026, 0, 0.0921], ["C", "2a", 0, 0, 0], ["P", "4i", 0.1626, 0, 0.6973]], "relaxed_in": "r²SCAN", "starting_structure": "a calculated one from the Alexandria database"}, "values": {"mean_charges_e": {"Sc": 1.63, "Fe": 0.22, "C": -1.47, "P": -1.12}, "mean_basin_volumes_Å3": {"Sc": 10.3, "Fe": 10.9, "C": 12.4, "P": 18.5}}, "ground_state": {"method": "r²SCAN", "program": "our DFT code", "energy_above_hull_meV_per_atom": 137, "magnetic_order": "antiferromagnetic"}, "notes_on_the_results": {"notes": ["The remaining notes are on the crystal's structure and ground state.", "DFT often gives a metal weak moments that the real one lacks, so this one's may not be real."]}, "run_times": {"this_property": ["Our DFT code, r²SCAN single point with Bader charges (14 atoms, 576 k-points, spin-polarised): 1.9 min on 16 vCPUs (AMD EPYC)."]}}